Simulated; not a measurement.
{"formula": "InCl3", "space_group": "C2/m", "property": "relaxed structure and ground state", "method": {"name": "B3LYP", "program": "dft", "in_general": "The crystal is relaxed with density functional theory in a plane-wave PAW code, using B3LYP, a hybrid functional that was fitted to molecules, with a fifth of exact exchange, with spin. DFT starts from a learned potential's guess (PET-MAD or PET-OMat) where that lies near the starting structure, and from the starting structure too where the guess goes far. A few collinear magnetic orders are tried wherever a moment survives, and the relaxation keeps the starting symmetry unless such an order lowers it. All this is at 0 K, for perfectly ordered crystals, without zero-point energy, spin–orbit coupling, a Hubbard U or long-range dispersion forces. Here r²SCAN relaxes each crystal first and searches its magnetic orders. B3LYP then relaxes it again on a coarser k-mesh, and its energy is corrected to the usual mesh by the change that r²SCAN shows between the two. In HSE06, where we tested it, that leaves an error of about 2 meV per atom in an insulator, and up to 20 in a metal. Where both functionals give a crystal no moments and a gap of over 0.15 eV, and r²SCAN shows that the coarser mesh displaces its structure, that is corrected in the same way."}, "caution": "Some of these results are doubtful; see the notes after them.", "structure": {"cell": {"a": 6.637, "b": 11.496, "c": 9.936, "beta": 102.11}, "sites": [["In", "4g", 0, 0.1667, 0], ["Cl", "4i", 0.1815, 0, 0.1499], ["Cl", "8j", 0.2702, 0.1828, 0.8502]], "relaxed_in": "B3LYP", "starting_structure": "a calculated one from the Materials Cloud three-dimensional crystals database, as copied in the data set Massive Atomic Diversity", "before_relaxation": {"space_group": "C2/m", "cell": {"a": 6.454, "b": 11.174, "c": 6.597, "beta": 108.52}, "sites": [["In", "4g", 0, 0.1666, 0], ["Cl", "4i", 0.2167, 0, 0.2319], ["Cl", "8j", 0.2466, 0.1786, 0.7694]]}}, "values": {"volume_Å3_per_atom": 46.33, "density_g_per_cm3": 1.98, "formation_energy_eV_per_atom": -1.231, "band_gap_eV": 5.24, "least_direct_gap_eV": 5.28, "magnetic_order": "none"}, "notes_on_the_results": {"notes": ["Relaxed InCl₃: space group C2/m, 8 atoms in the primitive cell, 46.33 Å³ per atom, 1.98 g/cm³", "Neighbours: In has 6 Cl at 2.57 Å [InCl₆ octahedron, angles 83 to 95°]. Cl1 has 2 In at 2.57 Å (97° apart). Cl2 has 2 In at 2.57 Å (97° apart). The shortest In–In distance is 3.83 Å.", "The strongest bonds, judged by their lengths, form layers, and the shortest contact between those is Cl–Cl at 7.08 Å.", "Formation energy: −1.231 eV per atom, from tetragonal In (space group I4/mmm) and Cl₂ molecules.", "Magnetism: no moments.", "r²SCAN had relaxed the crystal to 28.10 Å³ per atom.", "Band gap (B3LYP): 5.24 eV, indirect, from a point near k = (0.4, 0.75, −0.12) to Γ. The least direct gap is 5.28 eV, at Γ. On this structure r²SCAN's gap is 4.29 eV, and its least direct gap is 4.33 eV. Here k is in the reciprocal axes of the conventional cell."], "on_the_method": {"caveats": ["Its layers, chains or molecules are all but unbound in this functional, so its volume probably depends on where the relaxation stopped."]}}, "run_times": {"this_calculation": ["r²SCAN single point, 3 runs (8 atoms): from 7 s (12 k-points) to 20 s (135 k-points) on 4 vCPUs (Intel Xeon), summing to 35 s.", "r²SCAN relaxation (8 atoms, 36 k-points, 6 steps): 9 s on 4 vCPUs (Intel Xeon).", "r²SCAN relaxation (8 atoms, 192 k-points, 2 steps): 7 s on 16 vCPUs (AMD EPYC).", "B3LYP relaxation, 2 runs (8 atoms): 22 s (12 k-points, 2 steps) and 62 s (18 k-points, 18 steps) on 16 vCPUs (AMD EPYC).", "r²SCAN single point with band energies, 3 runs (8 atoms, 24 k-points): from 10 s (bands at 42 k-points) to 15 s (bands at 69 k-points) on 4 vCPUs (Intel Xeon), summing to 35 s.", "B3LYP single point with band energies (8 atoms, 18 k-points, bands at 3 k-points): 12 s on 16 vCPUs (AMD EPYC).", "Together these used 33 vCPU-minutes."]}}